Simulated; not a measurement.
{"material": "amorphous B₂Ge₂O₇ on 4H-SiC", "family": "amorphous insulators on GaN and silicon carbide", "design": {"channel": "4H-SiC", "host": "Ge", "guest": "B", "share": 0.5, "nitrogen": 0}, "what": "one periodic stack of amorphous B₂Ge₂O₇ and 4H-SiC(0001), with two interfaces", "formula": "B20C120Ge20H24O82Si120", "method": "Quenched from the melt with the learned potential PET-MAD, and partly relaxed in r²SCAN with the channel's inner planes held. The barriers use this stack's line-up, HSE06 edges for the channel, and dielectric-dependent PBE0 edges for the vibrating glass. The channel is two mirrored halves, whose backs are capped with hydrogen and face each other across a gap.", "check_against_measurements": {"summary": "Barriers for holes were compared with 18 photoemission values from three groups, mostly of simple oxides on GaN. A change of insulator within one group's values was 0.63 eV off, against 1.03 eV for predicting no change, but among the metal oxides alone it was hardly better than predicting no change. Barriers for electrons failed the same check (1.6 eV off, no better than no change), and oxynitrides, the interface's own dipole and the other properties are unchecked.", "properties": {"barrier for holes": {"bar": "missed, with an error in a change of 0.63 eV, where 0.5 was allowed and predicting no change gives 1.03", "least_change_taken_as_resolved": "0.65 eV"}}, "failed": {"barrier for electrons": "an error in a change of 1.63 eV, against a bar of 0.50 and 1.60 for predicting no change"}}, "known_limit": "Against 12 measured cases on GaN and SiC, ten of this method's conduction edges were within about 0.8 eV, as often high as low. MgO's was about 3 eV too low, and that of an oxide of Al and Ti 1.5 eV too high. So a change in the barrier for electrons between insulators was no better than predicting none.", "caveats": ["By our own rule, a cell is partly crystallised if its cations' strongest Bragg peak is over half a perfect crystal's. Glassy ones have 0.15 to 0.4 of it, and some lie between.", "The hybrid's gaps of these glasses can miss those of real films by about 2 eV either way. Silica's is 9.9 eV against a measured 8.9 (Afanas'ev and Stesmans, 2000), and MgO's barriers on GaN are 2.3 eV for holes and 0.1 for electrons, against a measured 1.2 and 2.8 (Supardan and colleagues, 2019)."], "quench_ps": 13.8, "partly_crystallised": false, "strongest_bragg_peak_of_the_cations": 0.183, "barriers_ev": {"electrons": 1.584, "holes": 3.581}, "r2scan_gap_at_one_k_point_ev": 2.663, "largest_force_left_ev_angstrom": 0.06, "structure_from_learned_potential": {"lattice_angstrom": [[9.228, 5.328, 0.0], [-9.228, 5.328, 0.0], [0.0, 0.0, 46.068]], "sites_fractional": [["Si", 0.9981, 0.5003, 0.5969], ["Si", 0.1593, 0.8307, 0.5953], ["Si", 0.9944, 0.9966, 0.5954], ["Si", 0.1684, 0.3364, 0.594], ["Si", 0.3295, 0.6615, 0.594], ["Si", 0.3273, 0.1634, 0.5944], ["Si", 0.4989, 0.5022, 0.593], ["Si", 0.6636, 0.8325, 0.5937], ["Si", 0.4974, 0.0024, 0.5954], ["Si", 0.6631, 0.3345, 0.5934], ["Si", 0.8262, 0.667, 0.5934], ["Si", 0.8257, 0.1681, 0.5965], ["C", 0.1634, 0.6658, 0.5821], ["C", 0.3288, 0.9971, 0.5816], ["C", 0.1616, 0.1654, 0.5817], ["C", 0.3324, 0.4996, 0.5793], ["C", 0.4956, 0.8337, 0.5821], ["C", 0.4951, 0.3322, 0.5811], ["C", 0.6632, 0.6672, 0.5791], ["C", 0.8307, 0.003, 0.5823], ["C", 0.6628, 0.167, 0.5805], ["C", 0.8327, 0.5013, 0.5817], ["C", 0.9958, 0.8326, 0.5807], ["C", 0.9968, 0.333, 0.5828], ["Si", 0.1657, 0.6663, 0.5406], ["Si", 0.3326, 0.9992, 0.5405], ["Si", 0.1656, 0.1663, 0.5404], ["Si", 0.3334, 0.5, 0.5394], ["Si", 0.499, 0.8335, 0.5405], ["Si", 0.4989, 0.3328, 0.54], ["Si", 0.6662, 0.6668, 0.5393], ["Si", 0.8332, 0.0011, 0.5407], ["Si", 0.6661, 0.1664, 0.5401], ["Si", 0.8338, 0.5003, 0.5404], ["Si", 0.9994, 0.8333, 0.5401], ["Si", 0.999, 0.3332, 0.541], ["C", 0.1667, 0.5, 0.5267], ["C", 0.3333, 0.8333, 0.5267], ["C", 0.1667, 1.0, 0.5267], ["C", 0.3333, 0.3333, 0.5267], ["C", 0.5, 0.6667, 0.5267], ["C", 0.5, 0.1667, 0.5267], ["C", 0.6667, 0.5, 0.5267], ["C", 0.8333, 0.8333, 0.5267], ["C", 0.6667, 1.0, 0.5267], ["C", 0.8333, 0.3333, 0.5267], ["C", 0.0, 0.6667, 0.5267], ["C", 0.0, 0.1667, 0.5267], ["Si", 0.1667, 0.5, 0.4856], ["Si", 0.3333, 0.8333, 0.4856], ["Si", 0.1667, 1.0, 0.4856], ["Si", 0.3333, 0.3333, 0.4856], ["Si", 0.5, 0.6667, 0.4856], ["Si", 0.5, 0.1667, 0.4856], ["Si", 0.6667, 0.5, 0.4856], ["Si", 0.8333, 0.8333, 0.4856], ["Si", 0.6667, 1.0, 0.4856], ["Si", 0.8333, 0.3333, 0.4856], ["Si", 0.0, 0.6667, 0.4856], ["Si", 0.0, 0.1667, 0.4856], ["C", 0.1667, 0.6667, 0.4719], ["C", 0.3333, 0.0, 0.4719], ["C", 0.1667, 0.1667, 0.4719], ["C", 0.3333, 0.5, 0.4719], ["C", 0.5, 0.8333, 0.4719], ["C", 0.5, 0.3333, 0.4719], ["C", 0.6667, 0.6667, 0.4719], ["C", 0.8333, 0.0, 0.4719], ["C", 0.6667, 0.1667, 0.4719], ["C", 0.8333, 0.5, 0.4719], ["C", 0.0, 0.8333, 0.4719], ["C", 0.0, 0.3333, 0.4719], ["Si", 0.1667, 0.6667, 0.4309], ["Si", 0.3333, 0.0, 0.4309], ["Si", 0.1667, 0.1667, 0.4309], ["Si", 0.3333, 0.5, 0.4309], ["Si", 0.5, 0.8333, 0.4309], ["Si", 0.5, 0.3333, 0.4309], ["Si", 0.6667, 0.6667, 0.4309], ["Si", 0.8333, 0.0, 0.4309], ["Si", 0.6667, 0.1667, 0.4309], ["Si", 0.8333, 0.5, 0.4309], ["Si", 0.0, 0.8333, 0.4309], ["Si", 0.0, 0.3333, 0.4309], ["C", 1.0, 0.5, 0.4173], ["C", 0.1667, 0.8333, 0.4173], ["C", 0.0, 0.0, 0.4173], ["C", 0.1667, 0.3333, 0.4173], ["C", 0.3333, 0.6667, 0.4173], ["C", 0.3333, 0.1667, 0.4173], ["C", 0.5, 0.5, 0.4173], ["C", 0.6667, 0.8333, 0.4173], ["C", 0.5, 1.0, 0.4173], ["C", 0.6667, 0.3333, 0.4173], ["C", 0.8333, 0.6667, 0.4173], ["C", 0.8333, 0.1667, 0.4173], ["Si", 1.0, 0.5, 0.3762], ["Si", 0.1667, 0.8333, 0.3762], ["Si", 0.0, 0.0, 0.3762], ["Si", 0.1667, 0.3333, 0.3762], ["Si", 0.3333, 0.6667, 0.3762], ["Si", 0.3333, 0.1667, 0.3762], ["Si", 0.5, 0.5, 0.3762], ["Si", 0.6667, 0.8333, 0.3762], ["Si", 0.5, 1.0, 0.3762], ["Si", 0.6667, 0.3333, 0.3762], ["Si", 0.8333, 0.6667, 0.3762], ["Si", 0.8333, 0.1667, 0.3762], ["C", 0.1667, 0.6667, 0.3626], ["C", 0.3333, 0.0, 0.3626], ["C", 0.1667, 0.1667, 0.3626], ["C", 0.3333, 0.5, 0.3626], ["C", 0.5, 0.8333, 0.3626], ["C", 0.5, 0.3333, 0.3626], ["C", 0.6667, 0.6667, 0.3626], ["C", 0.8333, 0.0, 0.3626], ["C", 0.6667, 0.1667, 0.3626], ["C", 0.8333, 0.5, 0.3626], ["C", 0.0, 0.8333, 0.3626], ["C", 0.0, 0.3333, 0.3626], ["H", 0.1667, 0.6667, 0.3393], ["H", 0.3333, 0.0, 0.3393], ["H", 0.1667, 0.1667, 0.3393], ["H", 0.3333, 0.5, 0.3393], ["H", 0.5, 0.8333, 0.3393], ["H", 0.5, 0.3333, 0.3393], ["H", 0.6667, 0.6667, 0.3393], ["H", 0.8333, 0.0, 0.3393], ["H", 0.6667, 0.1667, 0.3393], ["H", 0.8333, 0.5, 0.3393], ["H", 0.0, 0.8333, 0.3393], ["H", 0.0, 0.3333, 0.3393], ["Si", 0.0055, 0.5024, 0.0007], ["Si", 0.1703, 0.8341, 0.0006], ["Si", 0.0018, 0.0025, 0.0001], ["Si", 0.1694, 0.3341, 0.001], ["Si", 0.3368, 0.6658, 0.9993], ["Si", 0.3334, 0.1643, 0.9997], ["Si", 0.5069, 0.506, 0.0006], ["Si", 0.67, 0.8367, 0.001], ["Si", 0.5003, 0.0013, 0.9995], ["Si", 0.67, 0.3381, 0.9962], ["Si", 0.8357, 0.6702, 0.0005], ["Si", 0.8356, 0.1692, 0.0008], ["C", 0.1713, 0.6684, 0.0138], ["C", 0.3354, 0.0008, 0.0144], ["C", 0.1691, 0.1673, 0.0139], ["C", 0.3363, 0.5005, 0.0134], ["C", 0.5014, 0.8349, 0.013], ["C", 0.5024, 0.3343, 0.0118], ["C", 0.6706, 0.6707, 0.0151], ["C", 0.8356, 0.0025, 0.0142], ["C", 0.6678, 0.1705, 0.0119], ["C", 0.8352, 0.5012, 0.0124], ["C", 0.0033, 0.8359, 0.0131], ["C", 0.0026, 0.335, 0.0144], ["Si", 0.1678, 0.6671, 0.0547], ["Si", 0.3337, 0.0001, 0.0549], ["Si", 0.1671, 0.1666, 0.0547], ["Si", 0.3338, 0.5001, 0.0546], ["Si", 0.4999, 0.8336, 0.0544], ["Si", 0.5008, 0.3333, 0.0538], ["Si", 0.6673, 0.6674, 0.0552], ["Si", 0.8338, 0.0003, 0.0549], ["Si", 0.6666, 0.1679, 0.0539], ["Si", 0.8329, 0.4995, 0.0541], ["Si", 0.0005, 0.834, 0.0545], ["Si", 0.0004, 0.3335, 0.055], ["C", 0.1667, 0.5, 0.0682], ["C", 0.3333, 0.8333, 0.0682], ["C", 0.1667, 1.0, 0.0682], ["C", 0.3333, 0.3333, 0.0682], ["C", 0.5, 0.6667, 0.0682], ["C", 0.5, 0.1667, 0.0682], ["C", 0.6667, 0.5, 0.0682], ["C", 0.8333, 0.8333, 0.0682], ["C", 0.6667, 1.0, 0.0682], ["C", 0.8333, 0.3333, 0.0682], ["C", 0.0, 0.6667, 0.0682], ["C", 0.0, 0.1667, 0.0682], ["Si", 0.1667, 0.5, 0.1093], ["Si", 0.3333, 0.8333, 0.1093], ["Si", 0.1667, 1.0, 0.1093], ["Si", 0.3333, 0.3333, 0.1093], ["Si", 0.5, 0.6667, 0.1093], ["Si", 0.5, 0.1667, 0.1093], ["Si", 0.6667, 0.5, 0.1093], ["Si", 0.8333, 0.8333, 0.1093], ["Si", 0.6667, 1.0, 0.1093], ["Si", 0.8333, 0.3333, 0.1093], ["Si", 0.0, 0.6667, 0.1093], ["Si", 0.0, 0.1667, 0.1093], ["C", 0.1667, 0.6667, 0.123], ["C", 0.3333, 0.0, 0.123], ["C", 0.1667, 0.1667, 0.123], ["C", 0.3333, 0.5, 0.123], ["C", 0.5, 0.8333, 0.123], ["C", 0.5, 0.3333, 0.123], ["C", 0.6667, 0.6667, 0.123], ["C", 0.8333, 0.0, 0.123], ["C", 0.6667, 0.1667, 0.123], ["C", 0.8333, 0.5, 0.123], ["C", 0.0, 0.8333, 0.123], ["C", 0.0, 0.3333, 0.123], ["Si", 0.1667, 0.6667, 0.164], ["Si", 0.3333, 0.0, 0.164], ["Si", 0.1667, 0.1667, 0.164], ["Si", 0.3333, 0.5, 0.164], ["Si", 0.5, 0.8333, 0.164], ["Si", 0.5, 0.3333, 0.164], ["Si", 0.6667, 0.6667, 0.164], ["Si", 0.8333, 0.0, 0.164], ["Si", 0.6667, 0.1667, 0.164], ["Si", 0.8333, 0.5, 0.164], ["Si", 0.0, 0.8333, 0.164], ["Si", 0.0, 0.3333, 0.164], ["C", 1.0, 0.5, 0.1775], ["C", 0.1667, 0.8333, 0.1775], ["C", 0.0, 0.0, 0.1775], ["C", 0.1667, 0.3333, 0.1775], ["C", 0.3333, 0.6667, 0.1775], ["C", 0.3333, 0.1667, 0.1775], ["C", 0.5, 0.5, 0.1775], ["C", 0.6667, 0.8333, 0.1775], ["C", 0.5, 1.0, 0.1775], ["C", 0.6667, 0.3333, 0.1775], ["C", 0.8333, 0.6667, 0.1775], ["C", 0.8333, 0.1667, 0.1775], ["Si", 1.0, 0.5, 0.2186], ["Si", 0.1667, 0.8333, 0.2186], ["Si", 0.0, 0.0, 0.2186], ["Si", 0.1667, 0.3333, 0.2186], ["Si", 0.3333, 0.6667, 0.2186], ["Si", 0.3333, 0.1667, 0.2186], ["Si", 0.5, 0.5, 0.2186], ["Si", 0.6667, 0.8333, 0.2186], ["Si", 0.5, 1.0, 0.2186], ["Si", 0.6667, 0.3333, 0.2186], ["Si", 0.8333, 0.6667, 0.2186], ["Si", 0.8333, 0.1667, 0.2186], ["C", 0.1667, 0.6667, 0.2323], ["C", 0.3333, 0.0, 0.2323], ["C", 0.1667, 0.1667, 0.2323], ["C", 0.3333, 0.5, 0.2323], ["C", 0.5, 0.8333, 0.2323], ["C", 0.5, 0.3333, 0.2323], ["C", 0.6667, 0.6667, 0.2323], ["C", 0.8333, 0.0, 0.2323], ["C", 0.6667, 0.1667, 0.2323], ["C", 0.8333, 0.5, 0.2323], ["C", 0.0, 0.8333, 0.2323], ["C", 0.0, 0.3333, 0.2323], ["H", 0.1667, 0.6667, 0.2555], ["H", 0.3333, 0.0, 0.2555], ["H", 0.1667, 0.1667, 0.2555], ["H", 0.3333, 0.5, 0.2555], ["H", 0.5, 0.8333, 0.2555], ["H", 0.5, 0.3333, 0.2555], ["H", 0.6667, 0.6667, 0.2555], ["H", 0.8333, 0.0, 0.2555], ["H", 0.6667, 0.1667, 0.2555], ["H", 0.8333, 0.5, 0.2555], ["H", 0.0, 0.8333, 0.2555], ["H", 0.0, 0.3333, 0.2555], ["B", 0.0652, 0.5658, 0.9392], ["Ge", 0.2951, 0.5284, 0.7893], ["O", 0.8258, 0.941, 0.7776], ["O", 0.6019, 0.4445, 0.7771], ["B", 0.6522, 0.3755, 0.9321], ["Ge", 0.0212, 0.4996, 0.6703], ["O", 0.2728, 0.2772, 0.8934], ["O", 0.3236, 0.4105, 0.7684], ["O", 0.1809, 0.8372, 0.9649], ["Ge", 0.0112, 0.2824, 0.7163], ["O", 0.5495, 0.5326, 0.8781], ["Ge", 0.4296, 0.4251, 0.9056], ["O", 0.7283, 0.1953, 0.8375], ["O", 0.7492, 0.4177, 0.9092], ["O", 0.028, 0.1513, 0.7985], ["O", 0.7104, 0.708, 0.9132], ["O", 0.1651, 0.7566, 0.8708], ["O", 0.3441, 0.655, 0.9642], ["Ge", 0.0522, 0.8888, 0.6534], ["O", 0.188, 0.3898, 0.8173], ["B", 0.7659, 0.8325, 0.7584], ["O", 0.1729, 0.6469, 0.6857], ["O", 0.3219, 0.9789, 0.912], ["O", 0.3116, 0.4991, 0.6707], ["O", 0.9215, 0.7599, 0.6775], ["O", 0.8838, 0.5183, 0.6864], ["O", 0.3041, 0.0693, 0.8591], ["O", 0.6074, 0.7191, 0.6792], ["O", 0.6697, 0.2659, 0.7439], ["B", 0.0891, 0.6109, 0.8657], ["O", 0.1982, 0.3631, 0.6291], ["O", 0.3618, 0.1456, 0.7584], ["O", 0.138, 0.8199, 0.6308], ["O", 0.3699, 0.596, 0.7251], ["O", 0.0252, 0.5061, 0.9659], ["B", 0.1264, 0.4154, 0.8431], ["O", 0.3235, 0.1409, 0.9641], ["O", 0.4472, 0.6654, 0.8066], ["O", 0.8036, 0.1748, 0.6322], ["O", 0.3906, 0.5498, 0.9224], ["Ge", 0.6799, 0.686, 0.9499], ["O", 0.947, 0.9134, 0.8194], ["O", 0.9873, 0.329, 0.6809], ["B", 0.8916, 0.5142, 0.9029], ["O", 0.6745, 0.8337, 0.9651], ["O", 0.7736, 0.7277, 0.8634], ["Ge", 0.3285, 0.9907, 0.9488], ["O", 0.516, 0.3511, 0.9258], ["O", 0.0581, 0.3002, 0.8606], ["O", 0.3087, 0.1418, 0.6291], ["O", 0.0553, 0.9732, 0.7707], ["Ge", 0.6514, 0.1816, 0.6472], ["B", 0.2661, 0.081, 0.8315], ["B", 0.293, 0.1495, 0.6582], ["O", 0.5076, 0.0222, 0.6313], ["O", 0.3854, 0.2754, 0.6718], ["B", 0.7119, 0.2441, 0.811], ["O", 0.4667, 0.8301, 0.6855], ["O", 0.5073, 0.5157, 0.6287], ["O", 0.1872, 0.0341, 0.6734], ["O", 0.4805, 0.9366, 0.8678], ["Ge", 0.3479, 0.4214, 0.7303], ["O", 0.531, 0.5304, 0.9656], ["O", 0.5726, 0.195, 0.8016], ["B", 0.7247, 0.5649, 0.7662], ["O", 0.0006, 0.0177, 0.9643], ["O", 0.0003, 0.5016, 0.6325], ["Ge", 0.6373, 0.0112, 0.8462], ["O", 0.6631, 0.8202, 0.6287], ["O", 0.1969, 0.6083, 0.7764], ["O", 0.1468, 0.5499, 0.8466], ["O", 0.6849, 0.5382, 0.6753], ["O", 0.8077, 0.6698, 0.6286], ["O", 0.9887, 0.98, 0.6309], ["Ge", 0.0899, 0.1936, 0.8852], ["B", 0.9615, 0.9907, 0.7918], ["O", 0.9873, 0.1951, 0.9145], ["Ge", 0.2192, 0.9848, 0.7745], ["B", 0.4856, 0.8072, 0.8005], ["Ge", 0.6529, 0.6658, 0.6467], ["O", 0.2438, 0.1977, 0.8256], ["O", 0.1597, 0.3229, 0.9652], ["B", 0.1485, 0.2292, 0.8126], ["O", 0.4994, 0.3998, 0.7212], ["O", 0.8278, 0.6789, 0.965], ["B", 0.6011, 0.8438, 0.6835], ["O", 0.681, 0.3493, 0.9603], ["O", 0.7267, 0.856, 0.731], ["Ge", 0.3365, 0.6494, 0.6913], ["O", 0.9877, 0.3971, 0.7405], ["O", 0.62, 0.2301, 0.6823], ["O", 0.4126, 0.8413, 0.7803], ["O", 0.9506, 0.5212, 0.8759], ["Ge", 0.3168, 0.9293, 0.8758], ["O", 0.6587, 0.331, 0.6289], ["O", 0.8347, 0.3375, 0.7955], ["Ge", 0.553, 0.3532, 0.688], ["B", 0.6764, 0.6564, 0.8849], ["Ge", 0.0001, 0.1728, 0.9507], ["B", 0.8381, 0.6108, 0.6794], ["Ge", 0.5404, 0.2605, 0.769], ["O", 0.319, 0.6279, 0.629], ["B", 0.2828, 0.496, 0.642], ["O", 0.4856, 1.0, 0.9639], ["O", 0.9788, 0.6028, 0.9244], ["O", 0.0269, 0.0154, 0.8755], ["Ge", 0.8739, 0.9103, 0.8528], ["O", 0.7237, 0.6906, 0.7646], ["O", 0.7201, 0.9764, 0.689], ["B", 0.2702, 0.7572, 0.7722], ["O", 0.8478, 0.1719, 0.9654], ["O", 0.1805, 0.5694, 0.9249], ["O", 0.2012, 0.8227, 0.7604], ["O", 0.2638, 0.9873, 0.8114], ["B", 0.7819, 0.982, 0.7158], ["O", 0.1793, 0.2908, 0.7172], ["O", 0.7659, 0.9846, 0.8639], ["O", 0.892, 0.1072, 0.7262], ["B", 0.3031, 0.5841, 0.9379], ["O", 0.8458, 0.5582, 0.7572], ["O", 0.5998, 0.9158, 0.814], ["Ge", 0.8421, 0.391, 0.7588]]}, "structure_after_r2scan": {"lattice_angstrom": [[9.228, 5.328, 0.0], [-9.228, 5.328, 0.0], [0.0, 0.0, 46.068]], "sites_fractional": [["Si", 0.9987, 0.4988, 0.5972], ["Si", 0.16, 0.8294, 0.5951], ["Si", 0.995, 0.9951, 0.5955], ["Si", 0.1688, 0.3349, 0.594], ["Si", 0.3299, 0.6603, 0.5942], ["Si", 0.3275, 0.1623, 0.5944], ["Si", 0.4993, 0.5005, 0.593], ["Si", 0.6637, 0.8312, 0.5941], ["Si", 0.4973, 0.0008, 0.5953], ["Si", 0.663, 0.3332, 0.5935], ["Si", 0.8272, 0.6658, 0.5933], ["Si", 0.8265, 0.1665, 0.5963], ["C", 0.1639, 0.6644, 0.5823], ["C", 0.3292, 0.9962, 0.5816], ["C", 0.1619, 0.1643, 0.5817], ["C", 0.3329, 0.4986, 0.5794], ["C", 0.4959, 0.8323, 0.5822], ["C", 0.4953, 0.3309, 0.5811], ["C", 0.6637, 0.6663, 0.5792], ["C", 0.831, 0.0013, 0.5824], ["C", 0.6633, 0.166, 0.5806], ["C", 0.8331, 0.4999, 0.582], ["C", 0.9964, 0.8314, 0.5807], ["C", 0.9975, 0.332, 0.583], ["Si", 0.1658, 0.666, 0.5407], ["Si", 0.3327, 0.9989, 0.5405], ["Si", 0.1655, 0.166, 0.5404], ["Si", 0.3335, 0.4998, 0.5394], ["Si", 0.499, 0.8331, 0.5406], ["Si", 0.4988, 0.3326, 0.5401], ["Si", 0.6661, 0.6667, 0.5394], ["Si", 0.8333, 0.0007, 0.5408], ["Si", 0.6661, 0.1662, 0.5401], ["Si", 0.834, 0.5001, 0.5405], ["Si", 0.9995, 0.8331, 0.5401], ["Si", 0.9991, 0.333, 0.541], ["C", 0.1667, 0.5, 0.5267], ["C", 0.3333, 0.8333, 0.5267], ["C", 0.1667, 1.0, 0.5267], ["C", 0.3333, 0.3333, 0.5267], ["C", 0.5, 0.6667, 0.5267], ["C", 0.5, 0.1667, 0.5267], ["C", 0.6667, 0.5, 0.5267], ["C", 0.8333, 0.8333, 0.5267], ["C", 0.6667, 1.0, 0.5267], ["C", 0.8333, 0.3333, 0.5267], ["C", 0.0, 0.6667, 0.5267], ["C", 0.0, 0.1667, 0.5267], ["Si", 0.1667, 0.5, 0.4856], ["Si", 0.3333, 0.8333, 0.4856], ["Si", 0.1667, 1.0, 0.4856], ["Si", 0.3333, 0.3333, 0.4856], ["Si", 0.5, 0.6667, 0.4856], ["Si", 0.5, 0.1667, 0.4856], ["Si", 0.6667, 0.5, 0.4856], ["Si", 0.8333, 0.8333, 0.4856], ["Si", 0.6667, 1.0, 0.4856], ["Si", 0.8333, 0.3333, 0.4856], ["Si", 0.0, 0.6667, 0.4856], ["Si", 0.0, 0.1667, 0.4856], ["C", 0.1667, 0.6667, 0.4719], ["C", 0.3333, 0.0, 0.4719], ["C", 0.1667, 0.1667, 0.4719], ["C", 0.3333, 0.5, 0.4719], ["C", 0.5, 0.8333, 0.4719], ["C", 0.5, 0.3333, 0.4719], ["C", 0.6667, 0.6667, 0.4719], ["C", 0.8333, 0.0, 0.4719], ["C", 0.6667, 0.1667, 0.4719], ["C", 0.8333, 0.5, 0.4719], ["C", 0.0, 0.8333, 0.4719], ["C", 0.0, 0.3333, 0.4719], ["Si", 0.1667, 0.6667, 0.4309], ["Si", 0.3333, 0.0, 0.4309], ["Si", 0.1667, 0.1667, 0.4309], ["Si", 0.3333, 0.5, 0.4309], ["Si", 0.5, 0.8333, 0.4309], ["Si", 0.5, 0.3333, 0.4309], ["Si", 0.6667, 0.6667, 0.4309], ["Si", 0.8333, 0.0, 0.4309], ["Si", 0.6667, 0.1667, 0.4309], ["Si", 0.8333, 0.5, 0.4309], ["Si", 0.0, 0.8333, 0.4309], ["Si", 0.0, 0.3333, 0.4309], ["C", 1.0, 0.5, 0.4173], ["C", 0.1667, 0.8333, 0.4173], ["C", 0.0, 0.0, 0.4173], ["C", 0.1667, 0.3333, 0.4173], ["C", 0.3333, 0.6667, 0.4173], ["C", 0.3333, 0.1667, 0.4173], ["C", 0.5, 0.5, 0.4173], ["C", 0.6667, 0.8333, 0.4173], ["C", 0.5, 1.0, 0.4173], ["C", 0.6667, 0.3333, 0.4173], ["C", 0.8333, 0.6667, 0.4173], ["C", 0.8333, 0.1667, 0.4173], ["Si", 1.0, 0.5, 0.3762], ["Si", 0.1667, 0.8333, 0.3762], ["Si", 0.0, 0.0, 0.3762], ["Si", 0.1667, 0.3333, 0.3762], ["Si", 0.3333, 0.6667, 0.3762], ["Si", 0.3333, 0.1667, 0.3762], ["Si", 0.5, 0.5, 0.3762], ["Si", 0.6667, 0.8333, 0.3762], ["Si", 0.5, 1.0, 0.3762], ["Si", 0.6667, 0.3333, 0.3762], ["Si", 0.8333, 0.6667, 0.3762], ["Si", 0.8333, 0.1667, 0.3762], ["C", 0.1667, 0.6667, 0.3626], ["C", 0.3333, 0.0, 0.3626], ["C", 0.1667, 0.1667, 0.3626], ["C", 0.3333, 0.5, 0.3626], ["C", 0.5, 0.8333, 0.3626], ["C", 0.5, 0.3333, 0.3626], ["C", 0.6667, 0.6667, 0.3626], ["C", 0.8333, 0.0, 0.3626], ["C", 0.6667, 0.1667, 0.3626], ["C", 0.8333, 0.5, 0.3626], ["C", 0.0, 0.8333, 0.3626], ["C", 0.0, 0.3333, 0.3626], ["H", 0.1667, 0.6667, 0.3393], ["H", 0.3333, 0.0, 0.3393], ["H", 0.1667, 0.1667, 0.3393], ["H", 0.3333, 0.5, 0.3393], ["H", 0.5, 0.8333, 0.3393], ["H", 0.5, 0.3333, 0.3393], ["H", 0.6667, 0.6667, 0.3393], ["H", 0.8333, 0.0, 0.3393], ["H", 0.6667, 0.1667, 0.3393], ["H", 0.8333, 0.5, 0.3393], ["H", 0.0, 0.8333, 0.3393], ["H", 0.0, 0.3333, 0.3393], ["Si", 0.0054, 0.5019, 0.0007], ["Si", 0.17, 0.8329, 0.0009], ["Si", 0.0018, 0.0014, 0.0004], ["Si", 0.1689, 0.3333, 0.001], ["Si", 0.3369, 0.665, 0.9995], ["Si", 0.3331, 0.1635, 0.9997], ["Si", 0.5064, 0.5047, 0.0006], ["Si", 0.67, 0.8362, 0.0011], ["Si", 0.5007, 0.0005, 1.0], ["Si", 0.6708, 0.337, 0.9967], ["Si", 0.8358, 0.6691, 0.0007], ["Si", 0.8356, 0.1684, 0.0008], ["C", 0.1712, 0.6675, 0.0138], ["C", 0.3353, 0.0001, 0.0145], ["C", 0.1693, 0.1669, 0.0139], ["C", 0.3362, 0.4996, 0.0134], ["C", 0.5014, 0.834, 0.0131], ["C", 0.5024, 0.3335, 0.0117], ["C", 0.6703, 0.6697, 0.0151], ["C", 0.8354, 0.0017, 0.0144], ["C", 0.6682, 0.1695, 0.0121], ["C", 0.8357, 0.5008, 0.0126], ["C", 0.0032, 0.8349, 0.0132], ["C", 0.0024, 0.3347, 0.0143], ["Si", 0.1678, 0.6669, 0.0547], ["Si", 0.3336, 1.0, 0.0549], ["Si", 0.1672, 0.1665, 0.0547], ["Si", 0.3336, 0.4997, 0.0546], ["Si", 0.4998, 0.8333, 0.0544], ["Si", 0.5006, 0.333, 0.0538], ["Si", 0.6673, 0.6672, 0.0552], ["Si", 0.8336, 0.0001, 0.0549], ["Si", 0.6668, 0.1676, 0.054], ["Si", 0.8331, 0.4995, 0.0541], ["Si", 0.0005, 0.8338, 0.0546], ["Si", 0.0003, 0.3335, 0.0549], ["C", 0.1667, 0.5, 0.0682], ["C", 0.3333, 0.8333, 0.0682], ["C", 0.1667, 1.0, 0.0682], ["C", 0.3333, 0.3333, 0.0682], ["C", 0.5, 0.6667, 0.0682], ["C", 0.5, 0.1667, 0.0682], ["C", 0.6667, 0.5, 0.0682], ["C", 0.8333, 0.8333, 0.0682], ["C", 0.6667, 1.0, 0.0682], ["C", 0.8333, 0.3333, 0.0682], ["C", 0.0, 0.6667, 0.0682], ["C", 0.0, 0.1667, 0.0682], ["Si", 0.1667, 0.5, 0.1093], ["Si", 0.3333, 0.8333, 0.1093], ["Si", 0.1667, 1.0, 0.1093], ["Si", 0.3333, 0.3333, 0.1093], ["Si", 0.5, 0.6667, 0.1093], ["Si", 0.5, 0.1667, 0.1093], ["Si", 0.6667, 0.5, 0.1093], ["Si", 0.8333, 0.8333, 0.1093], ["Si", 0.6667, 1.0, 0.1093], ["Si", 0.8333, 0.3333, 0.1093], ["Si", 0.0, 0.6667, 0.1093], ["Si", 0.0, 0.1667, 0.1093], ["C", 0.1667, 0.6667, 0.123], ["C", 0.3333, 0.0, 0.123], ["C", 0.1667, 0.1667, 0.123], ["C", 0.3333, 0.5, 0.123], ["C", 0.5, 0.8333, 0.123], ["C", 0.5, 0.3333, 0.123], ["C", 0.6667, 0.6667, 0.123], ["C", 0.8333, 0.0, 0.123], ["C", 0.6667, 0.1667, 0.123], ["C", 0.8333, 0.5, 0.123], ["C", 0.0, 0.8333, 0.123], ["C", 0.0, 0.3333, 0.123], ["Si", 0.1667, 0.6667, 0.164], ["Si", 0.3333, 0.0, 0.164], ["Si", 0.1667, 0.1667, 0.164], ["Si", 0.3333, 0.5, 0.164], ["Si", 0.5, 0.8333, 0.164], ["Si", 0.5, 0.3333, 0.164], ["Si", 0.6667, 0.6667, 0.164], ["Si", 0.8333, 0.0, 0.164], ["Si", 0.6667, 0.1667, 0.164], ["Si", 0.8333, 0.5, 0.164], ["Si", 0.0, 0.8333, 0.164], ["Si", 0.0, 0.3333, 0.164], ["C", 1.0, 0.5, 0.1775], ["C", 0.1667, 0.8333, 0.1775], ["C", 0.0, 0.0, 0.1775], ["C", 0.1667, 0.3333, 0.1775], ["C", 0.3333, 0.6667, 0.1775], ["C", 0.3333, 0.1667, 0.1775], ["C", 0.5, 0.5, 0.1775], ["C", 0.6667, 0.8333, 0.1775], ["C", 0.5, 1.0, 0.1775], ["C", 0.6667, 0.3333, 0.1775], ["C", 0.8333, 0.6667, 0.1775], ["C", 0.8333, 0.1667, 0.1775], ["Si", 1.0, 0.5, 0.2186], ["Si", 0.1667, 0.8333, 0.2186], ["Si", 0.0, 0.0, 0.2186], ["Si", 0.1667, 0.3333, 0.2186], ["Si", 0.3333, 0.6667, 0.2186], ["Si", 0.3333, 0.1667, 0.2186], ["Si", 0.5, 0.5, 0.2186], ["Si", 0.6667, 0.8333, 0.2186], ["Si", 0.5, 1.0, 0.2186], ["Si", 0.6667, 0.3333, 0.2186], ["Si", 0.8333, 0.6667, 0.2186], ["Si", 0.8333, 0.1667, 0.2186], ["C", 0.1667, 0.6667, 0.2323], ["C", 0.3333, 0.0, 0.2323], ["C", 0.1667, 0.1667, 0.2323], ["C", 0.3333, 0.5, 0.2323], ["C", 0.5, 0.8333, 0.2323], ["C", 0.5, 0.3333, 0.2323], ["C", 0.6667, 0.6667, 0.2323], ["C", 0.8333, 0.0, 0.2323], ["C", 0.6667, 0.1667, 0.2323], ["C", 0.8333, 0.5, 0.2323], ["C", 0.0, 0.8333, 0.2323], ["C", 0.0, 0.3333, 0.2323], ["H", 0.1667, 0.6667, 0.2555], ["H", 0.3333, 0.0, 0.2555], ["H", 0.1667, 0.1667, 0.2555], ["H", 0.3333, 0.5, 0.2555], ["H", 0.5, 0.8333, 0.2555], ["H", 0.5, 0.3333, 0.2555], ["H", 0.6667, 0.6667, 0.2555], ["H", 0.8333, 0.0, 0.2555], ["H", 0.6667, 0.1667, 0.2555], ["H", 0.8333, 0.5, 0.2555], ["H", 0.0, 0.8333, 0.2555], ["H", 0.0, 0.3333, 0.2555], ["B", 0.0675, 0.5691, 0.9395], ["Ge", 0.3034, 0.5147, 0.7895], ["O", 0.8372, 0.9346, 0.7788], ["O", 0.6122, 0.4351, 0.7772], ["B", 0.6596, 0.3754, 0.9327], ["Ge", 0.0244, 0.4933, 0.6706], ["O", 0.2781, 0.2681, 0.8956], ["O", 0.3272, 0.3954, 0.7681], ["O", 0.1816, 0.8355, 0.9651], ["Ge", 0.0193, 0.2725, 0.716], ["O", 0.5515, 0.5284, 0.8789], ["Ge", 0.433, 0.4225, 0.9067], ["O", 0.7416, 0.1814, 0.8376], ["O", 0.7577, 0.4173, 0.9098], ["O", 0.0357, 0.1414, 0.8013], ["O", 0.7094, 0.7061, 0.9137], ["O", 0.1766, 0.7536, 0.8706], ["O", 0.3464, 0.6544, 0.9643], ["Ge", 0.0541, 0.8862, 0.6531], ["O", 0.1964, 0.3818, 0.8182], ["B", 0.7814, 0.8235, 0.7599], ["O", 0.1772, 0.6368, 0.6868], ["O", 0.3262, 0.9696, 0.9129], ["O", 0.3187, 0.4954, 0.6705], ["O", 0.9266, 0.7555, 0.6774], ["O", 0.8892, 0.5147, 0.687], ["O", 0.3198, 0.0696, 0.8608], ["O", 0.6131, 0.7134, 0.6796], ["O", 0.6813, 0.255, 0.7445], ["B", 0.0986, 0.6076, 0.8661], ["O", 0.2001, 0.3607, 0.6291], ["O", 0.3738, 0.1363, 0.7597], ["O", 0.1393, 0.8169, 0.6307], ["O", 0.3771, 0.5855, 0.7253], ["O", 0.024, 0.5066, 0.9659], ["B", 0.1362, 0.4098, 0.844], ["O", 0.323, 0.1386, 0.9641], ["O", 0.4591, 0.6449, 0.8066], ["O", 0.8044, 0.1714, 0.6322], ["O", 0.388, 0.5452, 0.9222], ["Ge", 0.6803, 0.6854, 0.9505], ["O", 0.9531, 0.9017, 0.8209], ["O", 0.9901, 0.322, 0.6813], ["B", 0.899, 0.5159, 0.9031], ["O", 0.6751, 0.8329, 0.9653], ["O", 0.781, 0.7195, 0.8649], ["Ge", 0.33, 0.9888, 0.9495], ["O", 0.5238, 0.3516, 0.9263], ["O", 0.0708, 0.2962, 0.8617], ["O", 0.3088, 0.1397, 0.629], ["O", 0.0677, 0.9678, 0.7728], ["Ge", 0.6527, 0.1781, 0.6466], ["B", 0.2806, 0.08, 0.8332], ["B", 0.2957, 0.1453, 0.6581], ["O", 0.5076, 0.0195, 0.6313], ["O", 0.3906, 0.2697, 0.672], ["B", 0.725, 0.2313, 0.8113], ["O", 0.4734, 0.8238, 0.6878], ["O", 0.5085, 0.513, 0.6288], ["O", 0.1896, 0.03, 0.6733], ["O", 0.4921, 0.9328, 0.8698], ["Ge", 0.355, 0.4108, 0.73], ["O", 0.5308, 0.5293, 0.9655], ["O", 0.586, 0.1854, 0.8023], ["B", 0.7387, 0.5553, 0.7675], ["O", 0.0007, 0.0154, 0.9646], ["O", 0.0011, 0.498, 0.633], ["Ge", 0.6486, 0.0006, 0.8485], ["O", 0.6615, 0.8165, 0.6291], ["O", 0.2081, 0.5992, 0.7777], ["O", 0.1558, 0.5442, 0.8474], ["O", 0.69, 0.5333, 0.6753], ["O", 0.8095, 0.6684, 0.6287], ["O", 0.9888, 0.9769, 0.6311], ["Ge", 0.0967, 0.1856, 0.8864], ["B", 0.971, 0.9825, 0.7937], ["O", 0.9879, 0.1843, 0.9146], ["Ge", 0.2315, 0.9788, 0.7766], ["B", 0.4952, 0.7883, 0.8044], ["Ge", 0.6552, 0.6631, 0.6464], ["O", 0.2577, 0.1958, 0.827], ["O", 0.1586, 0.3216, 0.9651], ["B", 0.1585, 0.2223, 0.8145], ["O", 0.507, 0.3907, 0.7212], ["O", 0.8275, 0.6771, 0.9652], ["B", 0.6075, 0.8373, 0.6851], ["O", 0.6857, 0.3473, 0.9608], ["O", 0.743, 0.8449, 0.7323], ["Ge", 0.3423, 0.6419, 0.6918], ["O", 0.9993, 0.3853, 0.7412], ["O", 0.6251, 0.2246, 0.6821], ["O", 0.418, 0.8318, 0.7874], ["O", 0.9598, 0.5195, 0.8764], ["Ge", 0.3275, 0.9254, 0.8768], ["O", 0.658, 0.3276, 0.6291], ["O", 0.8482, 0.3244, 0.796], ["Ge", 0.5596, 0.3486, 0.6874], ["B", 0.6789, 0.6512, 0.8858], ["Ge", 0.9999, 0.1697, 0.9511], ["B", 0.8431, 0.6066, 0.6794], ["Ge", 0.5532, 0.2513, 0.7697], ["O", 0.3207, 0.6253, 0.6293], ["B", 0.287, 0.4932, 0.6418], ["O", 0.4871, 0.9995, 0.9643], ["O", 0.9845, 0.6096, 0.9242], ["O", 0.0397, 0.0094, 0.8758], ["Ge", 0.8822, 0.9018, 0.8544], ["O", 0.7439, 0.6841, 0.7668], ["O", 0.7275, 0.9677, 0.6913], ["B", 0.281, 0.7495, 0.7762], ["O", 0.8481, 0.1702, 0.9653], ["O", 0.1816, 0.5696, 0.9254], ["O", 0.2148, 0.8159, 0.7636], ["O", 0.2764, 0.9843, 0.8135], ["B", 0.7946, 0.9714, 0.7171], ["O", 0.1881, 0.2825, 0.7161], ["O", 0.7799, 0.9804, 0.8667], ["O", 0.9078, 0.0966, 0.7268], ["B", 0.3037, 0.5824, 0.9382], ["O", 0.8594, 0.5468, 0.759], ["O", 0.6121, 0.8871, 0.8189], ["Ge", 0.8537, 0.379, 0.7595]]}, "definitions": "The barrier for holes is the channel's valence edge less the insulator's, and that for electrons is the insulator's conduction edge less the channel's. By our own rule, the glass's valence edge passes over one filled level for every 20 anions, which in oxides usually puts it 0.2 to 0.7 eV under the highest, and with nitrogen can put it further. Its conduction edge passes over up to as many empty levels that are spread over fewer than ten atoms.", "run_times": ["r²SCAN and HSE06 on the channel's crystal (8 atoms): 8 s on 16 vCPUs (Intel Xeon).", "melt, quench and vibrations of the glass with PET-MAD, 6 runs (121 atoms): 1,031 to 1,606 s each on 4 vCPUs (Intel Xeon).", "r²SCAN relaxation of the glass in the DFT code, 6 runs (121 atoms): 335 to 755 s each on 16 vCPUs (AMD EPYC, Intel Xeon).", "levels of the glass in the DFT code, once with HSE06 and twice with dielectric-dependent PBE0, 6 runs (121 atoms): 396 to 539 s each on 16 vCPUs (AMD EPYC, Intel Xeon).", "melt and quench of the insulator on the channel with PET-MAD, 10 runs (290 atoms): 1,185 to 2,046 s each on 16 vCPUs (AMD EPYC).", "r²SCAN relaxation of the stack in the DFT code, 10 runs (386 atoms): 217 to 989 s each on 16 vCPUs (AMD EPYC, Intel Xeon)."]}